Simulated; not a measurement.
{"formula": "MnGa2TeSe3", "space_group": "P1", "property": "surface energy and band edges", "of": {"face": "(0 1 -1)", "terminations": ["Mn, with Se at 0.60 Å beneath it as cut", "Se, with Ga at 0.62 Å beneath it as cut"]}, "method": {"name": "r²SCAN+rVV10 on a slab", "program": "dft"}, "notes": ["The cut breaks 2.8 Ga–Se (2.42 Å), 2.8 Mn–Se (2.54 Å) and 2.8 Mn–Te (2.72 Å) bonds per nm², for the two new faces together.", "The slab's two sides differ, so its energy and stress are their means, and any pair of numbers is in the order of the terminations.", "The slab is bare and stoichiometric. A learned potential (PET-OMat) chose its cut.", "The values leave out spin–orbit coupling.", "The remaining notes are on the crystal's structure and ground state.", "Without a U, the gap in r²SCAN+rVV10 of a compound with moments on an open d shell can be several times too narrow.", "r²SCAN+rVV10 can choose the wrong magnetic order, or give one to a crystal that really has none."], "caution": "Some of these results are doubtful; see the notes after them.", "values": {"mean_surface_energy_J_per_m2": null, "ionisation_energy_eV": null, "electron_affinity_eV": null}, "structure": {"cell": {"a": 5.723, "b": 5.824, "c": 6.787, "alpha": 113.96, "beta": 114.34, "gamma": 90.85}, "sites": [["Mn", "1a", 0, 0, 0], ["Ga", "1a", 0.5281, 0.4875, 0.012], ["Ga", "1a", 0.7842, 0.2587, 0.5209], ["Te", "1a", 0.3974, 0.8602, 0.2925], ["Se", "1a", 0.156, 0.1219, 0.7491], ["Se", "1a", 0.626, 0.6048, 0.7459], ["Se", "1a", 0.9085, 0.3944, 0.2776]], "relaxed_in": "r²SCAN+rVV10", "starting_structure": "a calculated one from the Open Quantum Materials Database", "slab": {"atoms": 56, "thickness_A": 20.4, "surface_cell": {"a": 6.92, "b": 10.62, "gamma": 78.3}}}, "ground_state": {"method": "r²SCAN+rVV10", "program": "dft", "energy_above_hull_meV_per_atom": 15, "magnetic_order": "antiferromagnetic"}, "notes_on_the_results": {"notes": ["As cut, the slab has an electric field inside, from a polar cut or from charge that passes between its sides, and it wasn't relaxed. Another termination of this face needn't have one. Such a field tilts a slab's levels, and makes its energy depend on its thickness. So its figures are unreliable, and none is given as a value."], "on_the_method": {"known_error": "None applies, since it gives no value."}}, "run_times": {"this_property": ["The learned potential PET-OMat, first guess at the structure, which DFT may not use (14 atoms): 13 s on 4 vCPUs (AMD EPYC).", "The learned potential PET-OMat, screening and relaxations of candidate slabs, 6 runs (at most 96 atoms): from 70 s (1 face) to 4.6 min (14 faces) on 16 vCPUs (AMD EPYC), summing to 13 min.", "r²SCAN+rVV10 single point, 35 runs (spin-polarised): from 14 s (14 atoms, 30 k-points) to 10 min (70 atoms, 40 k-points, cell with vacuum) on 16 vCPUs (AMD EPYC), summing to 1.8 h.", "r²SCAN+rVV10 relaxation in a fixed cell, 2 runs (spin-polarised, cell with vacuum, 10 steps): 74 s (28 atoms, 6 k-points) and 2.7 min (42 atoms, 8 k-points) on 16 vCPUs (AMD EPYC).", "r²SCAN+rVV10 single point with band energies, 2 runs (spin-polarised): 12 s (14 atoms, 24 k-points, bands at 1 k-point) and 3.6 min (42 atoms, 15 k-points, bands at 22 k-points, cell with vacuum) on 16 vCPUs (AMD EPYC).", "HSE06 single point with band energies (14 atoms, 24 k-points, bands at 5 k-points, spin-polarised): 89 s on 16 vCPUs (AMD EPYC).", "HSE06 single point (28 atoms, 6 k-points, spin-polarised, cell with vacuum): 3.8 min on 16 vCPUs (AMD EPYC).", "Together these used 36 vCPU-hours.", "These runs were for 10 cuts of its faces together."]}}